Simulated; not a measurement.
{"formula": "PbSe", "space_group": "I4/mmm", "property": "spin–orbit splittings at the band edges", "method": {"name": "r²SCAN with spin–orbit coupling", "program": "dft", "known_error": "In our tests on 11 semiconductors with no atom heavier than tellurium, r²SCAN's split-off energies were typically 5% under the measured ones (in Carrier and Wei, arXiv:cond-mat/0403409), while its gaps are usually too narrow, and its spin splittings have had only one test against measurement (Sakano et al., arXiv:1205.3005)."}, "notes": ["The bands, and so the gap, were made self-consistent with spin–orbit coupling, with no atom moved.", "The crystal has an inversion, which with time reversal keeps every level twofold, so no band's spins are split.", "Coordinates of k are in the reciprocal axes of the conventional cell.", "The remaining notes are on the crystal's structure and ground state.", "With spin–orbit coupling a gap in r²SCAN+rVV10 is usually too narrow, so it needn't be nearer the real one than the gap without."], "caution": "The crystal's structure or ground state is in some doubt; see the notes after the results.", "values": {"r²SCAN_gap_without_the_coupling_eV": 0.75, "r²SCAN_gap_with_the_coupling_eV": 0.61, "valence_top_at": "near k = (0.42, 0, 1)", "conduction_bottom_at": "zone-boundary point k = (0, 0, 1)", "valence_spin_splitting_meV": 0, "valence_spin_splitting_coefficient_α_eV_Å": 0, "conduction_spin_splitting_meV": 0, "conduction_spin_splitting_coefficient_α_eV_Å": 0}, "measured": ["Measured on PbSe (rocksalt, Fm-3m): band gap 0.26 eV (direct).", "Measured on PbSe (cubic, Fm-3m): band gap 0.28 eV.", "Measured on PbSe (cubic, Fm-3m): band gap 0.28 eV (298 K)."], "structure": {"cell": {"a": 4.348, "c": 13.076}, "sites": [["Pb", "4e", 0, 0, 0.1408], ["Se", "4e", 0, 0, 0.354]], "relaxed_in": "r²SCAN+rVV10", "starting_structure": "a calculated one from the Alexandria database"}, "ground_state": {"method": "r²SCAN+rVV10", "program": "dft", "energy_above_hull_meV_per_atom": 93, "magnetic_order": "none"}, "notes_on_the_results": {"notes": ["Without the coupling, neither edge is a threefold level that lies clear of the other bands, so no split-off energy is given.", "The remaining notes are on the crystal's structure and ground state.", "The crystal lies 93 meV per atom above another structure of this formula, a measured one (COD 9011360) in space group Fm-3m.", "Spin–orbit coupling narrows the gap in r²SCAN+rVV10 little, if at all. In our tests on such compounds of Pb, Bi or Po, that gap was typically 20 to 30% narrower than HSE06's, which may itself be too wide."]}, "run_times": {"this_property": ["r²SCAN single point, 2 runs (4 atoms): 5 s (72 k-points) and 7 s (288 k-points) on 4 vCPUs (AMD EPYC).", "r²SCAN single point with band energies, 4 runs (4 atoms, 200 k-points): from 7 s (bands at 33 k-points) to 10 s (bands at 99 k-points) on 4 vCPUs (AMD EPYC), summing to 33 s.", "r²SCAN+SOC single point with band energies (4 atoms, 147 k-points, with a search for the band edges over many further k-points): 5 s on 16 vCPUs (AMD EPYC).", "Together these used 4.3 vCPU-minutes."]}}